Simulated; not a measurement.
{"series": "Permittivity and gap: rutile TiO₂ with 1 Ge for Ti in 8 formula units, as a (110) film under biaxial strain", "what_changes": "the strain", "about": "These values are gathered from the members' own records, and the series may have further members that aren't given here. A pair of members is compared in the methods that have both. The methods disagree on it if two put it in opposite orders, each by more than any stated margin, and it's otherwise too close to tell if one is within that margin. Signs are counted likewise. A percentage is null where the mean size is within the margin. Agreement between methods doesn't show that they're right.", "quantities": [{"quantity": "1000 over the static permittivity normal to the film", "methods_and_checks": ["DFT in VASP at 0 K, in small ordered cells, from structures that the learned potential PET-MAD proposed. Each functional has its own relaxations. A ferroelectric cell's permittivity is that of one frozen domain. So a dopant or strain that makes it more polar can lower it here, and yet raise it at room temperature, by bringing the Curie point nearer. No such permittivity has a check against measurements. Of the checks against measurements that bear on such cells, r²SCAN+rVV10 passed 1 and missed 4, as the members' records say. It missed the check of changes with doping and alloying. A doped cell is one arrangement in one shape of cell, either of which can decide the sign of a change. Undoped rutile TiO₂ is much too soft here. Its permittivity in r²SCAN+rVV10 is about 270 along a and 440 along c, against a measured 90 and 167 at room temperature, and 115 and 251 at 4 K (Samara and Peercy). So it probably turns polar too readily with strain or dopants. In PBEsol even the stress-free crystal distorts, by its vibration at (½, ½, ¼), which the real one doesn't."], "agreement": {"margin": 0.4, "all methods": {"on_each_pair's_order": {"agree": 3, "disagree": 0}}}}, {"quantity": "1000 over the mean static permittivity", "methods_and_checks": ["DFT in VASP at 0 K, in small ordered cells, from structures that the learned potential PET-MAD proposed. Each functional has its own relaxations. A ferroelectric cell's permittivity is that of one frozen domain. So a dopant or strain that makes it more polar can lower it here, and yet raise it at room temperature, by bringing the Curie point nearer. No such permittivity has a check against measurements. Of the checks against measurements that bear on such cells, r²SCAN+rVV10 passed 1 and missed 4, as the members' records say. It missed the check of changes with doping and alloying. A doped cell is one arrangement in one shape of cell, either of which can decide the sign of a change. Undoped rutile TiO₂ is much too soft here. Its permittivity in r²SCAN+rVV10 is about 270 along a and 440 along c, against a measured 90 and 167 at room temperature, and 115 and 251 at 4 K (Samara and Peercy). So it probably turns polar too readily with strain or dopants. In PBEsol even the stress-free crystal distorts, by its vibration at (½, ½, ¼), which the real one doesn't."], "agreement": {"margin": 0.4, "all methods": {"on_each_pair's_order": {"agree": 3, "disagree": 0}}}}, {"quantity": "the permittivity between fields of ±1 MV/cm normal to the film", "methods_and_checks": ["DFT in VASP at 0 K, in small ordered cells, from structures that the learned potential PET-MAD proposed. Each functional has its own relaxations. Of the checks against measurements that bear on such cells, r²SCAN+rVV10 passed none and missed 1, as the members' records say. A doped cell is one arrangement in one shape of cell, either of which can decide the sign of a change."], "agreement": {"margin": 3.5, "all methods": {"on_each_pair's_order": {"agree": 2, "disagree": 1}}}}, {"quantity": "the gap, in eV", "methods_and_checks": ["DFT in VASP at 0 K, in small ordered cells, from structures that the learned potential PET-MAD proposed. Each functional has its own relaxations, but for the hybrids and any G₀W₀, which are on the r²SCAN+rVV10 structures. Of the checks against measurements that bear on such cells, HSE06 passed 1 and missed none, as the members' records say. A doped cell is one arrangement in one shape of cell, either of which can decide the sign of a change."], "agreement": {"margin": 0.02, "all methods": {"on_each_pair's_order": {"agree": 3, "disagree": 0}}}}]}